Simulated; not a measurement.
{"formula": "Tl2ZrBr4Cl2", "space_group": "C2/m", "property": "band gap", "method": {"name": "HSE06, without phonons or spin–orbit coupling, but for the values that name the coupling", "program": "dft", "known_error": "In our tests on 150 semiconductors to which it gave 1 to 4 eV, HSE06 missed the measured gap by 0.3 eV on average, and was up to about 1 eV too narrow in ionic ones."}, "notes": ["HSE06's band edges were sought on its k-mesh, at points where the ground state's bands lie at or near their edges, and where its own levels pointed to a narrower gap. So a place that symmetry doesn't fix is usually taken from those bands, and is only rough.", "The change that spin–orbit coupling makes to the gap is from HSE06 made self-consistent with it.", "In our tests on five halides of Tl or Pb, HSE06's gap with the coupling was 0.4 to 1.0 eV narrower than the measured one.", "Coordinates of k are in the reciprocal axes of the conventional cell."], "structure": {"cell": {"a": 12.209, "b": 7.398, "c": 7.557, "beta": 127.58}, "sites": [["Tl", "4i", 0.2472, 0, 0.7317], ["Zr", "2a", 0, 0, 0], ["Br", "8j", 0.034, 0.2502, 0.789], ["Cl", "4i", 0.2486, 0, 0.3045]], "relaxed_in": "r²SCAN+rVV10", "starting_structure": "a calculated one from the Alexandria database"}, "values": {"band_gap_eV": 3.66, "gap_type": "indirect", "valence_top_at": "near k = (1, 0.15, 0)", "conduction_bottom_at": "Γ", "least_direct_gap_eV": 3.78, "least_direct_gap_at": "Γ", "band_gap_with_spin_orbit_eV": 3.6, "least_direct_gap_with_spin_orbit_eV": 3.72}, "ground_state": {"method": "r²SCAN+rVV10", "program": "dft", "energy_above_hull_meV_per_atom": 0, "band_gap_eV": 3.01, "band_gap_with_spin_orbit_eV": 2.96, "magnetic_order": "none"}, "run_times": {"this_property": ["HSE06 single point with band energies, 2 runs (9 atoms): 7 s (16 k-points, bands at 1 k-point) and 19 s (3×3×3 k-mesh, bands at 8 k-points) on 16 vCPUs (Intel Xeon).", "HSE06+SOC single point with band energies (9 atoms, 16 k-points, bands at 1 k-point): 18 s on 16 vCPUs (AMD EPYC).", "Together these used 12 vCPU-minutes."]}}